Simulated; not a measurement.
{"formula": "MgZr(SO4)3", "space_group": "R3c", "property": "spin–orbit splittings at the band edges", "method": {"name": "r²SCAN with spin–orbit coupling", "program": "dft", "known_error": "In our tests on 11 semiconductors with no atom heavier than tellurium, r²SCAN's split-off energies were typically 5% under the measured ones (in Carrier and Wei, arXiv:cond-mat/0403409), while its gaps are usually too narrow, and its spin splittings have had only one test against measurement (Sakano et al., arXiv:1205.3005)."}, "notes": ["The bands, and so the gap, were made self-consistent with spin–orbit coupling, with no atom moved.", "The remaining notes are on the crystal's structure and ground state.", "The gap in r²SCAN is typically 20 to 30% too narrow, by our tests."], "structure": {"cell": {"a": 8.748, "c": 22.494}, "sites": [["Mg", "6a", 0, 0, -0.001], ["Zr", "6a", 0, 0, 0.2116], ["S", "18b", 0.0112, 0.2922, 0.1026], ["O", "18b", 0.0264, 0.2077, 0.7625], ["O", "18b", 0.0325, 0.2071, 0.0507], ["O", "18b", 0.1548, 0.4639, 0.8232], ["O", "18b", 0.1613, 0.4651, 0.1124]], "relaxed_in": "r²SCAN", "starting_structure": "a calculated one from the Materials Project"}, "values": {"r²SCAN_gap_without_the_coupling_eV": 4.77, "r²SCAN_gap_with_the_coupling_eV": 4.76, "valence_top_at": "Γ", "conduction_bottom_at": "Γ", "valence_spin_splitting_meV": 0, "valence_spin_splitting_coefficient_α_eV_Å": "under 0.05", "conduction_spin_splitting_meV": 0, "conduction_spin_splitting_coefficient_α_eV_Å": "under 0.05"}, "ground_state": {"method": "r²SCAN", "program": "dft", "energy_above_hull_meV_per_atom": 0, "magnetic_order": "none"}, "notes_on_the_results": {"notes": ["Without the coupling, neither edge is a threefold level that lies clear of the other bands, so no split-off energy is given.", "Spins at the valence edge: the band's two branches lie within 1 meV of each other. Near Γ they have no splitting that is linear in k, or one with a coefficient under 0.05 eV Å. The fit gives about 0.021, which is too small to be resolved here.", "Spins at the conduction edge: the band's two branches lie within 1 meV of each other. Near Γ they have no splitting that is linear in k, or one with a coefficient under 0.05 eV Å. The fit gives about 0.005, which is too small to be resolved here."]}, "run_times": {"this_property": ["r²SCAN+SOC single point with band energies (34 atoms, 25 k-points, with a search for the band edges over many further k-points): 96 s on 16 vCPUs (AMD EPYC)."]}}